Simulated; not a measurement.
{"formula": "Ba2ZnWO6", "space_group": "Fm-3m", "property": "the band gap in LAK, TASK, mTASK or HLE17, semilocal stand-ins for a hybrid", "method": {"name": "a meta-GGA made for gaps, starting from the crystal as relaxed in r²SCAN", "program": "VASP 6.6.1", "settings": {"functional": "HLE17"}, "run_in": "HLE17", "in_general": "Each meta-GGA is self-consistent on the ground state's structure and magnetic order, without spin–orbit coupling. In our tests against measured gaps, mean errors for s–p semiconductors and wide-gap insulators were: TASK +0.1 and −0.5 eV, mTASK +0.4 and +0.5, LAK −0.2 and −2.4, HLE17 −0.3 and −1.7, and r²SCAN −0.6 and −2.5. All were low for oxides with empty d shells, and TASK averaged −0.7 in oxides and fluorides. VASP gives the levels, and our own scripts find the band edges. Any check in GPAW calls Libxc through a wrapper of our own for LAK and HLE17, and makes some of its PAW files afresh.", "caveats": ["HLE17's authors scaled its exchange and correlation empirically, partly to match semiconductors' measured band gaps, and this crystal may have been among those used."]}, "structure": {"cell": {"a": 8.126}, "sites": [["Ba", "8c", 0.25, 0.25, 0.25], ["Zn", "4a", 0, 0, 0], ["W", "4b", 0.5, 0.5, 0.5], ["O", "24e", 0.2627, 0, 0]], "relaxed_in": "r²SCAN", "starting_structure": "a calculated one from the Materials Project"}, "values": {"band_gap_in_HLE17_in_eV": 3.21, "excess_of_the_least_direct_gap_over_the_band_gap_in_HLE17_in_eV": 0.04}, "notes_on_the_results": {"notes": ["Band gap in HLE17, by VASP, on the structure that r²SCAN gave: 3.21 eV, indirect, from Γ to X. The least direct gap is 3.25 eV, at X.", "Band gap in r²SCAN itself, by our DFT code in the ground state: 3.43 eV, indirect, from a point near k = (0.44, 0.44, 0.05) to X. Here k is in the reciprocal axes of the conventional cell."]}, "run_times": {"this_calculation": ["VASP, HLE17 ground state and band-edge search (10 atoms, 4×4×4 k-mesh): 3.0 min on 16 vCPUs (AMD EPYC)."]}}